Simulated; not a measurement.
{"formula": "Ta6MnAl", "space_group": "Pm-3", "property": "plasma frequency and Fermi velocity", "method": {"name": "r²SCAN", "program": "The DFT code and BoltzTraP2 26.3.1", "known_error": "In our tests on 28 metals, its plasma frequencies missed the measured ones by 13% in the median and were mostly too high, most of all in the magnets Fe and FeSn, at 1.7 and 2.6 times the measured."}, "notes": ["BoltzTraP2 interpolated the bands from 238 irreducible k-points. The sums over the Fermi surface are at 300 K, without spin–orbit coupling. The plasma frequency is Drude's, unscreened. All electrons are taken to have one mean free path λ, which isn't calculated. Correlations that make electrons heavier are left out.", "These are the figures of the magnetic order that is given, and can change much with that order.", "The remaining notes are on the crystal's structure and ground state.", "r²SCAN can give a metal moments that are too large, or that the real one lacks, and can choose the wrong order."], "structure": {"cell": {"a": 5.156}, "sites": [["Ta", "6f", 0.2473, 0, 0.5], ["Mn", "1a", 0, 0, 0], ["Al", "1b", 0.5, 0.5, 0.5]], "relaxed_in": "r²SCAN", "starting_structure": "a calculated one from the Alexandria database"}, "values": {"plasma_frequency_eV": 3.24, "rms_fermi_velocity_1e5_m_per_s": 3.08, "resistivity_times_mean_free_path_1e-16_ohm_m2": 16.2, "spin_polarisation_of_current_percent": 37}, "ground_state": {"method": "r²SCAN", "program": "dft", "energy_above_hull_meV_per_atom": 47, "magnetic_order": "ferrimagnetic"}, "notes_on_the_results": {"notes": ["The mean plasma frequency is 2.68 eV for the majority spin and 1.82 eV for the minority spin, which add in squares. In these sums the two spins have 0.27 and 0.46 states per eV and atom, with root-mean-square velocities of 4.16 and 2.18 × 10⁵ m/s. With one relaxation time, the current's spin polarisation is 37%, in favour of the majority spin."]}, "run_times": {"this_property": ["r²SCAN single point with band energies, 5 runs (8 atoms, 686 k-points, spin-polarised): from 9 s (bands at 90 k-points) to 24 s (bands at 320 k-points) on 16 vCPUs (AMD EPYC), summing to 80 s.", "BoltzTraP2, band interpolation and Boltzmann transport, 3 runs (8 atoms): from 5 s (15 bands, 90 irreducible k-points) to 6 s (16 bands, 238 irreducible k-points) on 4 vCPUs (Intel Xeon), summing to 17 s.", "Together these used 22 vCPU-minutes."]}}